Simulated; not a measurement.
{"formula": "HfCu5Al7", "space_group": "Imm2", "property": "plasma frequency and Fermi velocity", "method": {"name": "r²SCAN", "program": "The DFT code and BoltzTraP2 26.3.1", "known_error": "In our tests on 28 metals, its plasma frequencies missed the measured ones by 13% in the median and were mostly too high, most of all in the magnets Fe and FeSn, at 1.7 and 2.6 times the measured."}, "notes": ["BoltzTraP2 interpolated the bands from 463 irreducible k-points. The sums over the Fermi surface are at 300 K, without spin–orbit coupling. The plasma frequency is Drude's, unscreened. All electrons are taken to have one mean free path λ, which isn't calculated. Correlations that make electrons heavier are left out."], "values": {"plasma_frequency_eV": 4.17, "rms_fermi_velocity_1e5_m_per_s": 6.41, "resistivity_times_mean_free_path_1e-16_ohm_m2": 19.3, "lowest_plasma_frequency_eV": 3.42, "highest_plasma_frequency_eV": 5.03, "resistivity_times_mean_free_path_along_best_axis_1e-16_ohm_m2": 13.5, "resistivity_times_mean_free_path_along_worst_axis_1e-16_ohm_m2": 28.4}, "structure": {"cell": {"a": 5.023, "b": 8.55, "c": 8.503}, "sites": [["Hf", "2a", 0, 0, 0], ["Cu", "2b", 0, 0.5, 0.262], ["Cu", "8e", 0.2486, 0.2535, 0.7416], ["Al", "2a", 0, 0, 0.3453], ["Al", "2a", 0, 0, 0.6555], ["Al", "2b", 0, 0.5, 0.72], ["Al", "4d", 0, 0.3046, 0.4854], ["Al", "4d", 0, 0.3434, 1.0001]], "relaxed_in": "r²SCAN", "starting_structure": "a calculated one from the Alexandria database"}, "ground_state": {"method": "r²SCAN", "program": "dft", "energy_above_hull_meV_per_atom": 9, "magnetic_order": "none"}, "notes_on_the_results": {"notes": ["The plasma frequency is 5.03 eV along a, 3.90 along b and 3.42 along c, with a root mean square of 4.17. On their own k-mesh, these sums have 0.23 states per eV and atom at the Fermi level.", "The resistivity times λ is 13.5 × 10⁻¹⁶ Ω m² along a, 21.7 along b and 28.4 along c, with a harmonic mean of 19.3."]}, "run_times": {"this_property": ["r²SCAN single point with band energies, 5 runs (13 atoms, 256 k-points): from 14 s (bands at 72 k-points) to 31 s (bands at 463 k-points) on 16 vCPUs (AMD EPYC), summing to 2.1 min.", "BoltzTraP2, band interpolation and Boltzmann transport, 3 runs (13 atoms, 5 bands): from 6 s (72 irreducible k-points) to 11 s (463 irreducible k-points) on 4 vCPUs (AMD EPYC), summing to 28 s.", "Together these used 35 vCPU-minutes."]}}